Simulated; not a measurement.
{"guest": "As", "face": "θ-CuAl₂(001)", "about": "As in place of Cu, from the face inwards. That bears on whether it gathers at the face of a growing film of CuAl2, or is buried in it. The face was cut from the crystal with a = 6.04, c = 4.87 Å, with Al outermost.", "method": "Plane-wave PAW DFT in VASP 6.6.1, with its usual datasets at 450 eV. rev-vdW-DF2 made the structures, from the proposals of the learned potential PET-MAD. RPBE, BEEF-vdW and r²SCAN+rVV10 are single points on those, with all lengths scaled to each one's own lattice. The face is an ideal one, in a small cell with no other defect, and energies are electronic unless they say otherwise. The slab is Al48Cu20, 11.9 Å thick with its lowest 24 atoms held, in a cell of 0.73 nm² by 25.7 Å. Its k-mesh is 3×3 for structures and 4×4 shifted for energies, which are extrapolated from a Gaussian smearing of 0.2 eV, and have a dipole correction. The slab's runs have no spin, and each state was tested for a magnet from one start in rev-vdW-DF2. Against rev-vdW-DF2's, lengths are +1.1% in RPBE, +0.4% in BEEF-vdW, -1.1% in r²SCAN+rVV10. The guest is counted from AsH3 less 3/2 H2, in the gas, and the atom that it replaces from solid Cu, which needn't be in equilibrium with this compound.", "search": "One Cu atom was replaced in each of 2 of its planes. At each site, PET-MAD relaxed 32 starts up to 1.5 Å off the site, and DFT the lowest one or two that stayed within 2.4 Å of it and left the other atoms on theirs. Any structure in which whole planes of the film had slid was set aside, even if lower, since these values are for the unfaulted film. The guest may be lower between the atoms, on top of the face, or where a neighbour has filled the site, none of which is sought here, and nor is any barrier.", "known_errors": ["Our check against measurements, mostly quoted ones, had only lone atoms in pure metals, with no halogen and only two on a lattice site. It added the interstitials' zero-point energies. For the deepest H's energy against the enthalpy of solution in the bulk, in 14 cases (H), rev-vdW-DF2 was off by a mean 0.11 eV (24% of their mean size), and by 21% in the changes between them, which met our mark. The first figure is 42% in RPBE, 52% in BEEF-vdW and 23% in r²SCAN+rVV10. For the face's state against the deepest, beside the enthalpy of segregation, in 15 cases (C, S, Si and H), rev-vdW-DF2 was off by a mean 0.29 eV (23% of their mean size), and by 56% in the changes between them, which missed our mark. The first figure is 25% in RPBE, 25% in BEEF-vdW and 30% in r²SCAN+rVV10. Those on a lattice site were off by 0.70 eV (50%) and 0.75 eV (79%), against measurements that we had marked beforehand as weak.", "In random samples, the differences between a case's states and tops moved by a mean 0.01 eV (1% of their mean size) and at most 0.10 eV, in 174 cases, with two more k-points each way in rev-vdW-DF2. Lone atoms' formation energies then moved by a mean 0.01 eV (1% of their mean size) and at most 0.14 eV, in 171 cases. The Bader charges' grid wasn't tested.", "Our DFT code, a second code with its own datasets, differed on the energies between states and tops by a mean 0.02 eV (1% of their mean size) and at most 0.14 eV, in 122 cases, and in r²SCAN+rVV10 by a mean 0.02 eV (1% of their mean size) and at most 0.15 eV, in 122 cases. It didn't repeat the formation energies.", "On lattice sites, a larger slab moved those differences in rev-vdW-DF2 by a mean 0.11 eV (13% of their mean size) and at most 0.53 eV, in 18 cases, and the formation energies by a mean 0.09 eV (5% of their mean size) and at most 0.59 eV, in 20 cases.", "Between the atoms, a larger slab moved those differences in rev-vdW-DF2 by a mean 0.08 eV (4% of their mean size) and at most 0.37 eV, in 9 cases, and the formation energies by a mean 0.05 eV (4% of their mean size) and at most 0.20 eV, in 9 cases.", "With three times the starts, on the same potential, 1 of 119 states and 1 of 15 tops were new or over 0.05 eV lower."], "sites": [{"site_under_the_outermost_atoms_Å": 1.0, "the_guest_lies": "beside or over the vacancy, rather than in it", "formation_energy_eV": {"rev-vdW-DF2": -1.11, "RPBE": -0.73, "BEEF-vdW": -1.05, "r²SCAN+rVV10": -1.02, "range": "0.38 eV, 39% of their mean size", "signs": "agree"}, "energy_over_that_at_3.5_Å_eV": {"rev-vdW-DF2": -1.65, "RPBE": -1.74, "BEEF-vdW": -1.76, "r²SCAN+rVV10": -2.05, "range": "0.40 eV, 22% of their mean size", "signs": "agree"}, "in_rev-vdW-DF2": {"move_off_the_site_Å": 2.27, "height_over_the_clean_face's_outermost_atoms_Å": 1.29, "nearest_neighbours_Å": {"Al": [2.6, 2.6, 2.6, 2.6]}, "bader_charge_e": -1.61, "largest_move_of_a_film_atom_Å": 0.11, "it_and_its_neighbours_Å": "As 0.00 0.00 1.29; Al -2.09 -0.88 0.03; Al 2.09 0.88 0.03; Al -0.88 2.09 0.03; Al 0.88 -2.10 0.03"}}, {"site_under_the_outermost_atoms_Å": 3.5, "the_guest_lies": "in the site", "formation_energy_eV": {"rev-vdW-DF2": 0.54, "RPBE": 1.01, "BEEF-vdW": 0.71, "r²SCAN+rVV10": 1.03, "range": "0.49 eV, 60% of their mean size", "signs": "agree"}, "in_rev-vdW-DF2": {"move_off_the_site_Å": 0.21, "height_over_the_clean_face's_outermost_atoms_Å": -3.25, "nearest_neighbours_Å": {"Cu": [2.56, 2.7], "Al": [2.68, 2.68, 2.68, 2.68, 2.81, 2.81, 2.81, 2.81]}, "bader_charge_e": -1.6, "largest_move_of_a_film_atom_Å": 0.43, "it_and_its_neighbours_Å": "As 0.00 0.00 -3.25; Cu 0.00 0.00 -5.81; Al 2.26 0.81 -2.05; Al 0.80 -2.25 -2.04; Al -2.26 -0.80 -2.04; Al -0.80 2.26 -2.04; Cu 0.00 0.00 -0.55; Al -2.22 0.83 -4.75; Al 0.84 2.22 -4.75; Al -0.83 -2.22 -4.76; Al 2.22 -0.84 -4.75"}}], "run_times": ["rev-vdW-DF2 single points on a crystal at several volumes in VASP, 2 runs (1 to 6 atoms): 406 to 532 s each on 16 vCPUs (AMD EPYC).", "RPBE single points on a crystal at several volumes in VASP, 2 runs (1 to 6 atoms): 24 to 125 s each on 16 vCPUs (AMD EPYC).", "BEEF-vdW single points on a crystal at several volumes in VASP, 2 runs (1 to 6 atoms): 333 to 625 s each on 16 vCPUs (AMD EPYC).", "r²SCAN+rVV10 single points on a crystal at several volumes in VASP, 2 runs (1 to 6 atoms): 81 to 693 s each on 16 vCPUs (AMD EPYC).", "a search with the learned potential PET-MAD, 3 runs (68 atoms): 46 to 75 s each on 16 vCPUs (AMD EPYC, Intel Xeon).", "rev-vdW-DF2 relaxation of a slab in VASP, with the learned potential PET-MAD choosing the steps, 4 runs (68 atoms): 555 to 927 s each on 16 vCPUs (AMD EPYC, Intel Xeon).", "rev-vdW-DF2 single point on a slab in VASP, with Bader's charges by critic2, 3 runs (68 atoms): 421 to 535 s each on 16 vCPUs (AMD EPYC).", "RPBE, BEEF-vdW and r²SCAN+rVV10 single points on a slab in VASP, 3 runs (68 atoms): 1,479 to 3,868 s each on 16 vCPUs (AMD EPYC).", "rev-vdW-DF2 test for spin in VASP, 3 runs (68 atoms): 1,379 to 2,206 s each on 16 vCPUs (AMD EPYC).", "rev-vdW-DF2 relaxation of a molecule, and its single points in four functionals, in VASP, 2 runs (2 to 4 atoms): 132 to 254 s each on 16 vCPUs (AMD EPYC)."]}